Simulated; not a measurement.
{"material": "amorphous Al₀.₇Ta₀.₃O₁.₅₄N₀.₁₇ on GaN", "family": "amorphous insulators on GaN and silicon carbide", "design": {"channel": "GaN", "host": "Al", "guest": "Ta", "share": 0.3, "nitrogen": 0.1}, "what": "one periodic stack of amorphous Al₀.₇Ta₀.₃O₁.₅₄N₀.₁₇ and GaN(0001), with two interfaces", "formula": "Al31Ga120Ta13H18N128O76", "method": "Quenched from the melt with the learned potential PET-MAD, and partly relaxed in r²SCAN with the channel's inner planes held. The barriers use this stack's line-up, HSE06 edges for the channel, and dielectric-dependent PBE0 edges for the vibrating glass. The channel is two mirrored halves, whose backs are capped with hydrogen and face each other across a gap.", "check_against_measurements": {"summary": "Barriers for holes were compared with 18 photoemission values from three groups, mostly of simple oxides on GaN. A change of insulator within one group's values was 0.63 eV off, against 1.03 eV for predicting no change, but among the metal oxides alone it was hardly better than predicting no change. Barriers for electrons failed the same check (1.6 eV off, no better than no change), and oxynitrides, the interface's own dipole and the other properties are unchecked.", "properties": {"barrier for holes": {"bar": "missed, with an error in a change of 0.63 eV, where 0.5 was allowed and predicting no change gives 1.03", "least_change_taken_as_resolved": "0.65 eV"}}, "failed": {"barrier for electrons": "an error in a change of 1.63 eV, against a bar of 0.50 and 1.60 for predicting no change"}}, "known_limit": "Against 12 measured cases on GaN and SiC, ten of this method's conduction edges were within about 0.8 eV, as often high as low. MgO's was about 3 eV too low, and that of an oxide of Al and Ti 1.5 eV too high. So a change in the barrier for electrons between insulators was no better than predicting none.", "caveats": ["By our own rule, a cell is partly crystallised if its cations' strongest Bragg peak is over half a perfect crystal's. Glassy ones have 0.15 to 0.4 of it, and some lie between.", "The hybrid's gaps of these glasses can miss those of real films by about 2 eV either way. Silica's is 9.9 eV against a measured 8.9 (Afanas'ev and Stesmans, 2000), and MgO's barriers on GaN are 2.3 eV for holes and 0.1 for electrons, against a measured 1.2 and 2.8 (Supardan and colleagues, 2019)."], "against_photoemission": "This very pair wasn't compared. In the check's Al₂O₃ on GaN, the insulator's conduction edge over the channel's valence edge is 0.13 eV above the median of 3 series of measurements (whose values span 0.8 eV), and the barrier for holes is within 0.1 eV of the median of 2 series of measurements (whose values span 0.8 eV). Nitrogen moves the valence edge, and this design may miss by another amount.", "quench_ps": 13.8, "partly_crystallised": false, "strongest_bragg_peak_of_the_cations": 0.242, "barriers_ev": {"electrons": 2.079, "holes": 0.845}, "r2scan_gap_at_one_k_point_ev": 1.187, "largest_force_left_ev_angstrom": 0.397, "structure_from_learned_potential": {"lattice_angstrom": [[9.567, 5.524, 0.0], [-9.567, 5.524, 0.0], [0.0, 0.0, 45.033]], "sites_fractional": [["Ga", 0.0002, 0.5081, 0.6227], ["Ga", 0.1623, 0.8327, 0.624], ["Ga", 0.0031, 0.0044, 0.6203], ["Ga", 0.1568, 0.332, 0.6224], ["Ga", 0.341, 0.6655, 0.6276], ["Ga", 0.3309, 0.1723, 0.6214], ["Ga", 0.4967, 0.4969, 0.6208], ["Ga", 0.6753, 0.8404, 0.6249], ["Ga", 0.4993, 0.9975, 0.6229], ["Ga", 0.6622, 0.3301, 0.6232], ["Ga", 0.8266, 0.6622, 0.6206], ["Ga", 0.8303, 0.174, 0.6216], ["N", 0.1761, 0.6714, 0.6108], ["N", 0.331, 0.0006, 0.6109], ["N", 0.1647, 0.1712, 0.6066], ["N", 0.3281, 0.4989, 0.6103], ["N", 0.5017, 0.8301, 0.6108], ["N", 0.4995, 0.3326, 0.6072], ["N", 0.6634, 0.6705, 0.6089], ["N", 0.8339, 0.0061, 0.609], ["N", 0.6596, 0.164, 0.6077], ["N", 0.8295, 0.4968, 0.608], ["N", 0.9959, 0.8319, 0.6082], ["N", 0.9973, 0.3397, 0.6077], ["Ga", 0.1689, 0.6672, 0.5664], ["Ga", 0.3331, 1.0, 0.566], ["Ga", 0.1666, 0.1678, 0.5643], ["Ga", 0.332, 0.5003, 0.5659], ["Ga", 0.4999, 0.832, 0.5663], ["Ga", 0.5005, 0.333, 0.5646], ["Ga", 0.6663, 0.6679, 0.5652], ["Ga", 0.8328, 0.0007, 0.5653], ["Ga", 0.6657, 0.1667, 0.565], ["Ga", 0.8327, 0.4986, 0.565], ["Ga", 0.9998, 0.833, 0.565], ["Ga", 0.9998, 0.3342, 0.5649], ["N", 0.0, 0.5, 0.5512], ["N", 0.1667, 0.8333, 0.5512], ["N", 0.0, 0.0, 0.5512], ["N", 0.1667, 0.3333, 0.5512], ["N", 0.3333, 0.6667, 0.5512], ["N", 0.3333, 0.1667, 0.5512], ["N", 0.5, 0.5, 0.5512], ["N", 0.6667, 0.8333, 0.5512], ["N", 0.5, 0.0, 0.5512], ["N", 0.6667, 0.3333, 0.5512], ["N", 0.8333, 0.6667, 0.5512], ["N", 0.8333, 0.1667, 0.5512], ["Ga", 0.0, 0.5, 0.5077], ["Ga", 0.1667, 0.8333, 0.5077], ["Ga", 0.0, 0.0, 0.5077], ["Ga", 0.1667, 0.3333, 0.5077], ["Ga", 0.3333, 0.6667, 0.5077], ["Ga", 0.3333, 0.1667, 0.5077], ["Ga", 0.5, 0.5, 0.5077], ["Ga", 0.6667, 0.8333, 0.5077], ["Ga", 0.5, 0.0, 0.5077], ["Ga", 0.6667, 0.3333, 0.5077], ["Ga", 0.8333, 0.6667, 0.5077], ["Ga", 0.8333, 0.1667, 0.5077], ["N", 0.1667, 0.6667, 0.4935], ["N", 0.3333, 1.0, 0.4935], ["N", 0.1667, 0.1667, 0.4935], ["N", 0.3333, 0.5, 0.4935], ["N", 0.5, 0.8333, 0.4935], ["N", 0.5, 0.3333, 0.4935], ["N", 0.6667, 0.6667, 0.4935], ["N", 0.8333, 1.0, 0.4935], ["N", 0.6667, 0.1667, 0.4935], ["N", 0.8333, 0.5, 0.4935], ["N", 0.0, 0.8333, 0.4935], ["N", 1.0, 0.3333, 0.4935], ["Ga", 0.1667, 0.6667, 0.45], ["Ga", 0.3333, 1.0, 0.45], ["Ga", 0.1667, 0.1667, 0.45], ["Ga", 0.3333, 0.5, 0.45], ["Ga", 0.5, 0.8333, 0.45], ["Ga", 0.5, 0.3333, 0.45], ["Ga", 0.6667, 0.6667, 0.45], ["Ga", 0.8333, 1.0, 0.45], ["Ga", 0.6667, 0.1667, 0.45], ["Ga", 0.8333, 0.5, 0.45], ["Ga", 0.0, 0.8333, 0.45], ["Ga", 1.0, 0.3333, 0.45], ["N", 0.0, 0.5, 0.4358], ["N", 0.1667, 0.8333, 0.4358], ["N", 0.0, 0.0, 0.4358], ["N", 0.1667, 0.3333, 0.4358], ["N", 0.3333, 0.6667, 0.4358], ["N", 0.3333, 0.1667, 0.4358], ["N", 0.5, 0.5, 0.4358], ["N", 0.6667, 0.8333, 0.4358], ["N", 0.5, 0.0, 0.4358], ["N", 0.6667, 0.3333, 0.4358], ["N", 0.8333, 0.6667, 0.4358], ["N", 0.8333, 0.1667, 0.4358], ["Ga", 0.0, 0.5, 0.3924], ["Ga", 0.1667, 0.8333, 0.3924], ["Ga", 0.0, 0.0, 0.3924], ["Ga", 0.1667, 0.3333, 0.3924], ["Ga", 0.3333, 0.6667, 0.3924], ["Ga", 0.3333, 0.1667, 0.3924], ["Ga", 0.5, 0.5, 0.3924], ["Ga", 0.6667, 0.8333, 0.3924], ["Ga", 0.5, 0.0, 0.3924], ["Ga", 0.6667, 0.3333, 0.3924], ["Ga", 0.8333, 0.6667, 0.3924], ["Ga", 0.8333, 0.1667, 0.3924], ["N", 0.1667, 0.6667, 0.3781], ["N", 0.3333, 1.0, 0.3781], ["N", 0.1667, 0.1667, 0.3781], ["N", 0.3333, 0.5, 0.3781], ["N", 0.5, 0.8333, 0.3781], ["N", 0.5, 0.3333, 0.3781], ["N", 0.6667, 0.6667, 0.3781], ["N", 0.8333, 1.0, 0.3781], ["N", 0.6667, 0.1667, 0.3781], ["N", 0.8333, 0.5, 0.3781], ["N", 0.0, 0.8333, 0.3781], ["N", 1.0, 0.3333, 0.3781], ["H", 0.3333, 1.0, 0.3555], ["H", 0.1667, 0.1667, 0.3555], ["H", 0.3333, 0.5, 0.3555], ["H", 0.5, 0.8333, 0.3555], ["H", 0.6667, 0.6667, 0.3555], ["H", 0.6667, 0.1667, 0.3555], ["H", 0.8333, 0.5, 0.3555], ["H", 0.0, 0.8333, 0.3555], ["H", 1.0, 0.3333, 0.3555], ["Ga", 0.0037, 0.495, 0.9997], ["Ga", 0.1684, 0.8408, 0.9997], ["Ga", 0.9969, 0.9928, 0.9982], ["Ga", 0.1667, 0.3286, 0.9984], ["Ga", 0.3331, 0.663, 0.0014], ["Ga", 0.3363, 0.1714, 0.9986], ["Ga", 0.503, 0.501, 0.0016], ["Ga", 0.6649, 0.8303, 0.0022], ["Ga", 0.5059, 0.0046, 0.9997], ["Ga", 0.6689, 0.3356, 0.0008], ["Ga", 0.8335, 0.6648, 0.0007], ["Ga", 0.8344, 0.1618, 0.0016], ["N", 0.1675, 0.6699, 0.0128], ["N", 0.3387, 0.0054, 0.0131], ["N", 0.1638, 0.1602, 0.0128], ["N", 0.3314, 0.4942, 0.0144], ["N", 0.4984, 0.8338, 0.0144], ["N", 0.5021, 0.3345, 0.0151], ["N", 0.6686, 0.6662, 0.0155], ["N", 0.8332, 0.9952, 0.0148], ["N", 0.672, 0.1701, 0.0148], ["N", 0.8386, 0.4997, 0.0137], ["N", 0.999, 0.8317, 0.015], ["N", 0.0019, 0.3284, 0.0147], ["Ga", 0.1665, 0.6675, 0.0571], ["Ga", 0.3343, 0.0012, 0.057], ["Ga", 0.1661, 0.1655, 0.0567], ["Ga", 0.3326, 0.4984, 0.0578], ["Ga", 0.4997, 0.8339, 0.0579], ["Ga", 0.5, 0.3331, 0.0579], ["Ga", 0.6672, 0.6665, 0.0584], ["Ga", 0.8342, 0.9995, 0.058], ["Ga", 0.6675, 0.1673, 0.0579], ["Ga", 0.8343, 0.5, 0.0575], ["Ga", 0.9999, 0.8336, 0.0577], ["Ga", 0.0007, 0.3328, 0.0577], ["N", 0.0, 0.5, 0.0719], ["N", 0.1667, 0.8333, 0.0719], ["N", 0.0, 0.0, 0.0719], ["N", 0.1667, 0.3333, 0.0719], ["N", 0.3333, 0.6667, 0.0719], ["N", 0.3333, 0.1667, 0.0719], ["N", 0.5, 0.5, 0.0719], ["N", 0.6667, 0.8333, 0.0719], ["N", 0.5, 0.0, 0.0719], ["N", 0.6667, 0.3333, 0.0719], ["N", 0.8333, 0.6667, 0.0719], ["N", 0.8333, 0.1667, 0.0719], ["Ga", 0.0, 0.5, 0.1153], ["Ga", 0.1667, 0.8333, 0.1153], ["Ga", 0.0, 0.0, 0.1153], ["Ga", 0.1667, 0.3333, 0.1153], ["Ga", 0.3333, 0.6667, 0.1153], ["Ga", 0.3333, 0.1667, 0.1153], ["Ga", 0.5, 0.5, 0.1153], ["Ga", 0.6667, 0.8333, 0.1153], ["Ga", 0.5, 0.0, 0.1153], ["Ga", 0.6667, 0.3333, 0.1153], ["Ga", 0.8333, 0.6667, 0.1153], ["Ga", 0.8333, 0.1667, 0.1153], ["N", 0.1667, 0.6667, 0.1296], ["N", 0.3333, 1.0, 0.1296], ["N", 0.1667, 0.1667, 0.1296], ["N", 0.3333, 0.5, 0.1296], ["N", 0.5, 0.8333, 0.1296], ["N", 0.5, 0.3333, 0.1296], ["N", 0.6667, 0.6667, 0.1296], ["N", 0.8333, 1.0, 0.1296], ["N", 0.6667, 0.1667, 0.1296], ["N", 0.8333, 0.5, 0.1296], ["N", 0.0, 0.8333, 0.1296], ["N", 1.0, 0.3333, 0.1296], ["Ga", 0.1667, 0.6667, 0.173], ["Ga", 0.3333, 1.0, 0.173], ["Ga", 0.1667, 0.1667, 0.173], ["Ga", 0.3333, 0.5, 0.173], ["Ga", 0.5, 0.8333, 0.173], ["Ga", 0.5, 0.3333, 0.173], ["Ga", 0.6667, 0.6667, 0.173], ["Ga", 0.8333, 1.0, 0.173], ["Ga", 0.6667, 0.1667, 0.173], ["Ga", 0.8333, 0.5, 0.173], ["Ga", 0.0, 0.8333, 0.173], ["Ga", 1.0, 0.3333, 0.173], ["N", 0.0, 0.5, 0.1872], ["N", 0.1667, 0.8333, 0.1872], ["N", 0.0, 0.0, 0.1872], ["N", 0.1667, 0.3333, 0.1872], ["N", 0.3333, 0.6667, 0.1872], ["N", 0.3333, 0.1667, 0.1872], ["N", 0.5, 0.5, 0.1872], ["N", 0.6667, 0.8333, 0.1872], ["N", 0.5, 0.0, 0.1872], ["N", 0.6667, 0.3333, 0.1872], ["N", 0.8333, 0.6667, 0.1872], ["N", 0.8333, 0.1667, 0.1872], ["Ga", 0.0, 0.5, 0.2307], ["Ga", 0.1667, 0.8333, 0.2307], ["Ga", 0.0, 0.0, 0.2307], ["Ga", 0.1667, 0.3333, 0.2307], ["Ga", 0.3333, 0.6667, 0.2307], ["Ga", 0.3333, 0.1667, 0.2307], ["Ga", 0.5, 0.5, 0.2307], ["Ga", 0.6667, 0.8333, 0.2307], ["Ga", 0.5, 0.0, 0.2307], ["Ga", 0.6667, 0.3333, 0.2307], ["Ga", 0.8333, 0.6667, 0.2307], ["Ga", 0.8333, 0.1667, 0.2307], ["N", 0.1667, 0.6667, 0.2449], ["N", 0.3333, 1.0, 0.2449], ["N", 0.1667, 0.1667, 0.2449], ["N", 0.3333, 0.5, 0.2449], ["N", 0.5, 0.8333, 0.2449], ["N", 0.5, 0.3333, 0.2449], ["N", 0.6667, 0.6667, 0.2449], ["N", 0.8333, 1.0, 0.2449], ["N", 0.6667, 0.1667, 0.2449], ["N", 0.8333, 0.5, 0.2449], ["N", 0.0, 0.8333, 0.2449], ["N", 1.0, 0.3333, 0.2449], ["H", 0.3333, 1.0, 0.2676], ["H", 0.1667, 0.1667, 0.2676], ["H", 0.3333, 0.5, 0.2676], ["H", 0.5, 0.8333, 0.2676], ["H", 0.6667, 0.6667, 0.2676], ["H", 0.6667, 0.1667, 0.2676], ["H", 0.8333, 0.5, 0.2676], ["H", 0.0, 0.8333, 0.2676], ["H", 1.0, 0.3333, 0.2676], ["O", 0.0852, 0.3003, 0.7555], ["O", 0.7947, 0.3039, 0.8634], ["O", 0.9946, 0.1868, 0.9081], ["O", 0.2929, 0.2, 0.6598], ["O", 0.7565, 0.9278, 0.9073], ["O", 0.8472, 0.1404, 0.9602], ["Al", 0.85, 0.6956, 0.866], ["O", 0.0569, 0.2943, 0.8594], ["O", 0.4665, 0.1282, 0.8613], ["Al", 0.5005, 0.7421, 0.7582], ["Al", 0.8862, 0.1156, 0.8297], ["O", 0.5894, 0.6066, 0.707], ["Al", 0.2049, 0.7444, 0.8326], ["O", 0.8034, 0.0658, 0.7553], ["O", 0.175, 0.0672, 0.8001], ["O", 0.3608, 0.8907, 0.8161], ["Al", 0.9325, 0.2061, 0.7336], ["O", 0.2093, 0.1424, 0.9024], ["O", 0.7086, 0.8752, 0.6684], ["O", 0.6546, 0.8278, 0.9605], ["Al", 0.9007, 0.2525, 0.885], ["O", 0.8407, 0.6718, 0.9597], ["O", 0.5089, 0.1067, 0.7128], ["Al", 0.5294, 0.8823, 0.8152], ["O", 0.5364, 0.9911, 0.6636], ["O", 0.5319, 0.8549, 0.7228], ["N", 0.4168, 0.3951, 0.9097], ["O", 0.0252, 0.4956, 0.7712], ["O", 0.3442, 0.6393, 0.9608], ["Al", 0.4324, 0.0736, 0.8078], ["O", 0.6063, 0.0707, 0.8997], ["Ta", 0.6139, 0.0632, 0.7432], ["O", 0.2569, 0.2206, 0.8501], ["O", 0.2253, 0.0947, 0.7146], ["O", 0.3423, 0.2788, 0.7611], ["Al", 0.4102, 0.5564, 0.7013], ["O", 0.1069, 0.3205, 0.6636], ["Ta", 0.9662, 0.6921, 0.6884], ["O", 0.5278, 0.2467, 0.9143], ["O", 0.975, 0.1081, 0.7076], ["O", 0.8019, 0.5064, 0.7069], ["Al", 0.0935, 0.1589, 0.8755], ["O", 0.7198, 0.2559, 0.7601], ["Al", 0.6461, 0.1628, 0.6808], ["Al", 0.7516, 0.6754, 0.7881], ["O", 0.4362, 0.0761, 0.7664], ["O", 0.6254, 0.3029, 0.6641], ["O", 0.8464, 0.297, 0.9203], ["Al", 0.4262, 0.7866, 0.8879], ["O", 0.5596, 0.9233, 0.7745], ["Ta", 0.1674, 0.1949, 0.687], ["N", 0.9122, 0.2555, 0.8068], ["Al", 0.0794, 0.3928, 0.7929], ["O", 0.4896, 0.6792, 0.9068], ["Al", 0.9965, 0.2994, 0.9397], ["Al", 0.5938, 0.4043, 0.8228], ["O", 0.2732, 0.7142, 0.8651], ["Al", 0.6338, 0.126, 0.861], ["Ta", 0.0178, 0.9194, 0.8187], ["Al", 0.5078, 0.6695, 0.9452], ["O", 0.1479, 0.2993, 0.9567], ["O", 0.7371, 0.9454, 0.8155], ["Al", 0.8946, 0.459, 0.8417], ["O", 0.8938, 0.5724, 0.8669], ["Al", 0.2552, 0.2664, 0.9323], ["N", 0.9627, 0.0117, 0.8492], ["Ta", 0.7301, 0.8862, 0.8678], ["O", 0.0459, 0.667, 0.7242], ["Al", 0.7545, 0.2547, 0.7988], ["Ta", 0.9072, 0.5064, 0.7446], ["Ta", 0.4, 0.2411, 0.8787], ["Ta", 0.6288, 0.4801, 0.6881], ["Al", 0.4213, 0.5498, 0.8139], ["O", 0.5303, 0.5293, 0.9604], ["N", 0.0896, 0.5369, 0.8292], ["O", 0.946, 0.3627, 0.7163], ["N", 0.1487, 0.4843, 0.9044], ["Ta", 0.3935, 0.175, 0.7357], ["O", 0.7964, 0.6197, 0.6608], ["O", 0.6653, 0.752, 0.7659], ["O", 0.5806, 0.5394, 0.8049], ["O", 0.4938, 0.4721, 0.6605], ["Ta", 0.9888, 0.7966, 0.9365], ["O", 0.4071, 0.6779, 0.6716], ["Al", 0.9721, 0.3607, 0.6778], ["O", 0.6088, 0.109, 0.8184], ["O", 0.819, 0.2261, 0.6601], ["O", 0.2796, 0.3718, 0.7079], ["O", 0.3754, 0.5784, 0.7407], ["O", 0.5442, 0.4124, 0.8602], ["O", 0.5206, 0.3398, 0.7165], ["O", 0.0447, 0.4682, 0.9612], ["O", 0.447, 0.7055, 0.7987], ["O", 0.6831, 0.6876, 0.872], ["O", 0.8201, 0.5848, 0.7668], ["O", 0.6543, 0.3464, 0.9599], ["Ta", 0.6471, 0.186, 0.9319], ["O", 0.7318, 0.1172, 0.7091], ["Al", 0.519, 0.3715, 0.9418], ["O", 0.4481, 0.2449, 0.8106], ["Al", 0.2838, 0.2472, 0.8062], ["N", 0.3766, 0.5354, 0.8537], ["O", 0.001, 0.5213, 0.6638], ["O", 0.9096, 0.8818, 0.7825], ["O", 0.5495, 0.0499, 0.9604], ["O", 0.0419, 0.6651, 0.925], ["Al", 0.8776, 0.9448, 0.6869], ["Al", 0.7758, 0.9262, 0.7775], ["Al", 0.5445, 0.8524, 0.6837], ["O", 0.1539, 0.8834, 0.9608], ["O", 0.7499, 0.4023, 0.8149], ["O", 0.0152, 0.0289, 0.6607], ["O", 0.1071, 0.8291, 0.8342], ["O", 0.8386, 0.7281, 0.8259], ["N", 0.5552, 0.8691, 0.8576], ["N", 0.2617, 0.4037, 0.7974], ["Al", 0.8114, 0.9743, 0.944], ["O", 0.1144, 0.8064, 0.6634], ["O", 0.3341, 0.795, 0.9187], ["Ta", 0.194, 0.5022, 0.8616], ["O", 0.9539, 0.9563, 0.9567], ["Al", 0.2704, 0.3938, 0.7538], ["Ta", 0.1848, 0.6235, 0.9319], ["Al", 0.5012, 0.5466, 0.8824], ["O", 0.9135, 0.8185, 0.7015], ["O", 0.9366, 0.8126, 0.8973], ["O", 0.7909, 0.0949, 0.8631], ["O", 0.357, 0.2378, 0.9598]]}, "structure_after_r2scan": {"lattice_angstrom": [[9.567, 5.524, 0.0], [-9.567, 5.524, 0.0], [0.0, 0.0, 45.033]], "sites_fractional": [["Ga", 0.999, 0.5045, 0.6231], ["Ga", 0.1607, 0.8293, 0.6245], ["Ga", 0.0013, 0.0008, 0.6205], ["Ga", 0.1557, 0.3286, 0.6229], ["Ga", 0.3396, 0.6616, 0.6278], ["Ga", 0.3296, 0.1697, 0.6218], ["Ga", 0.4964, 0.494, 0.6211], ["Ga", 0.6741, 0.837, 0.6249], ["Ga", 0.4983, 0.9936, 0.6232], ["Ga", 0.6604, 0.3264, 0.6236], ["Ga", 0.8255, 0.6587, 0.6213], ["Ga", 0.8291, 0.1711, 0.6218], ["N", 0.1745, 0.6684, 0.6109], ["N", 0.3298, 0.9977, 0.6112], ["N", 0.1631, 0.1684, 0.6068], ["N", 0.3273, 0.4953, 0.6104], ["N", 0.5006, 0.8266, 0.6106], ["N", 0.4984, 0.3294, 0.6072], ["N", 0.6629, 0.6676, 0.609], ["N", 0.8326, 0.0034, 0.609], ["N", 0.6585, 0.161, 0.6078], ["N", 0.8284, 0.4937, 0.6082], ["N", 0.9945, 0.8285, 0.6085], ["N", 0.9965, 0.3368, 0.6078], ["Ga", 0.1687, 0.6669, 0.5666], ["Ga", 0.3329, 0.9997, 0.5663], ["Ga", 0.1664, 0.1677, 0.5645], ["Ga", 0.3318, 0.4998, 0.5661], ["Ga", 0.4998, 0.8315, 0.5663], ["Ga", 0.5004, 0.3326, 0.5648], ["Ga", 0.6665, 0.6676, 0.5654], ["Ga", 0.8327, 0.0005, 0.5655], ["Ga", 0.6655, 0.1665, 0.5651], ["Ga", 0.8325, 0.4983, 0.5653], ["Ga", 0.9995, 0.8325, 0.5652], ["Ga", 0.9997, 0.3341, 0.5651], ["N", 0.0, 0.5, 0.5512], ["N", 0.1667, 0.8333, 0.5512], ["N", 0.0, 0.0, 0.5512], ["N", 0.1667, 0.3333, 0.5512], ["N", 0.3333, 0.6667, 0.5512], ["N", 0.3333, 0.1667, 0.5512], ["N", 0.5, 0.5, 0.5512], ["N", 0.6667, 0.8333, 0.5512], ["N", 0.5, 0.0, 0.5512], ["N", 0.6667, 0.3333, 0.5512], ["N", 0.8333, 0.6667, 0.5512], ["N", 0.8333, 0.1667, 0.5512], ["Ga", 0.0, 0.5, 0.5077], ["Ga", 0.1667, 0.8333, 0.5077], ["Ga", 0.0, 0.0, 0.5077], ["Ga", 0.1667, 0.3333, 0.5077], ["Ga", 0.3333, 0.6667, 0.5077], ["Ga", 0.3333, 0.1667, 0.5077], ["Ga", 0.5, 0.5, 0.5077], ["Ga", 0.6667, 0.8333, 0.5077], ["Ga", 0.5, 0.0, 0.5077], ["Ga", 0.6667, 0.3333, 0.5077], ["Ga", 0.8333, 0.6667, 0.5077], ["Ga", 0.8333, 0.1667, 0.5077], ["N", 0.1667, 0.6667, 0.4935], ["N", 0.3333, 1.0, 0.4935], ["N", 0.1667, 0.1667, 0.4935], ["N", 0.3333, 0.5, 0.4935], ["N", 0.5, 0.8333, 0.4935], ["N", 0.5, 0.3333, 0.4935], ["N", 0.6667, 0.6667, 0.4935], ["N", 0.8333, 1.0, 0.4935], ["N", 0.6667, 0.1667, 0.4935], ["N", 0.8333, 0.5, 0.4935], ["N", 0.0, 0.8333, 0.4935], ["N", 1.0, 0.3333, 0.4935], ["Ga", 0.1667, 0.6667, 0.45], ["Ga", 0.3333, 1.0, 0.45], ["Ga", 0.1667, 0.1667, 0.45], ["Ga", 0.3333, 0.5, 0.45], ["Ga", 0.5, 0.8333, 0.45], ["Ga", 0.5, 0.3333, 0.45], ["Ga", 0.6667, 0.6667, 0.45], ["Ga", 0.8333, 1.0, 0.45], ["Ga", 0.6667, 0.1667, 0.45], ["Ga", 0.8333, 0.5, 0.45], ["Ga", 0.0, 0.8333, 0.45], ["Ga", 1.0, 0.3333, 0.45], ["N", 0.0, 0.5, 0.4358], ["N", 0.1667, 0.8333, 0.4358], ["N", 0.0, 0.0, 0.4358], ["N", 0.1667, 0.3333, 0.4358], ["N", 0.3333, 0.6667, 0.4358], ["N", 0.3333, 0.1667, 0.4358], ["N", 0.5, 0.5, 0.4358], ["N", 0.6667, 0.8333, 0.4358], ["N", 0.5, 0.0, 0.4358], ["N", 0.6667, 0.3333, 0.4358], ["N", 0.8333, 0.6667, 0.4358], ["N", 0.8333, 0.1667, 0.4358], ["Ga", 0.0, 0.5, 0.3924], ["Ga", 0.1667, 0.8333, 0.3924], ["Ga", 0.0, 0.0, 0.3924], ["Ga", 0.1667, 0.3333, 0.3924], ["Ga", 0.3333, 0.6667, 0.3924], ["Ga", 0.3333, 0.1667, 0.3924], ["Ga", 0.5, 0.5, 0.3924], ["Ga", 0.6667, 0.8333, 0.3924], ["Ga", 0.5, 0.0, 0.3924], ["Ga", 0.6667, 0.3333, 0.3924], ["Ga", 0.8333, 0.6667, 0.3924], ["Ga", 0.8333, 0.1667, 0.3924], ["N", 0.1667, 0.6667, 0.3781], ["N", 0.3333, 1.0, 0.3781], ["N", 0.1667, 0.1667, 0.3781], ["N", 0.3333, 0.5, 0.3781], ["N", 0.5, 0.8333, 0.3781], ["N", 0.5, 0.3333, 0.3781], ["N", 0.6667, 0.6667, 0.3781], ["N", 0.8333, 1.0, 0.3781], ["N", 0.6667, 0.1667, 0.3781], ["N", 0.8333, 0.5, 0.3781], ["N", 0.0, 0.8333, 0.3781], ["N", 1.0, 0.3333, 0.3781], ["H", 0.3333, 1.0, 0.3555], ["H", 0.1667, 0.1667, 0.3555], ["H", 0.3333, 0.5, 0.3555], ["H", 0.5, 0.8333, 0.3555], ["H", 0.6667, 0.6667, 0.3555], ["H", 0.6667, 0.1667, 0.3555], ["H", 0.8333, 0.5, 0.3555], ["H", 0.0, 0.8333, 0.3555], ["H", 1.0, 0.3333, 0.3555], ["Ga", 0.0054, 0.4986, 0.0007], ["Ga", 0.1694, 0.8423, 0.9996], ["Ga", 0.9979, 0.9952, 0.9978], ["Ga", 0.1668, 0.3304, 0.9985], ["Ga", 0.3371, 0.6662, 0.0006], ["Ga", 0.3384, 0.1757, 0.9986], ["Ga", 0.5051, 0.5055, 0.0005], ["Ga", 0.6691, 0.8363, 0.0005], ["Ga", 0.5065, 0.0073, 0.9996], ["Ga", 0.6701, 0.3387, 0.001], ["Ga", 0.835, 0.6676, 0.0003], ["Ga", 0.8347, 0.1652, 0.0014], ["N", 0.1713, 0.6726, 0.0131], ["N", 0.3389, 0.0079, 0.013], ["N", 0.1651, 0.1628, 0.0127], ["N", 0.3331, 0.4964, 0.014], ["N", 0.5015, 0.8371, 0.014], ["N", 0.5039, 0.339, 0.0149], ["N", 0.6705, 0.6707, 0.0148], ["N", 0.8359, 0.9996, 0.0145], ["N", 0.6725, 0.1727, 0.0151], ["N", 0.8401, 0.5031, 0.014], ["N", 0.0003, 0.8343, 0.0147], ["N", 0.003, 0.331, 0.0148], ["Ga", 0.1673, 0.668, 0.0571], ["Ga", 0.3343, 0.0016, 0.0569], ["Ga", 0.166, 0.1656, 0.0566], ["Ga", 0.3328, 0.4986, 0.0574], ["Ga", 0.5003, 0.8342, 0.0574], ["Ga", 0.5001, 0.3339, 0.0577], ["Ga", 0.6673, 0.6672, 0.0578], ["Ga", 0.8342, 0.9996, 0.0576], ["Ga", 0.6676, 0.1676, 0.0579], ["Ga", 0.8343, 0.5005, 0.0575], ["Ga", 0.9998, 0.8339, 0.0575], ["Ga", 0.0007, 0.3327, 0.0577], ["N", 0.0, 0.5, 0.0719], ["N", 0.1667, 0.8333, 0.0719], ["N", 0.0, 0.0, 0.0719], ["N", 0.1667, 0.3333, 0.0719], ["N", 0.3333, 0.6667, 0.0719], ["N", 0.3333, 0.1667, 0.0719], ["N", 0.5, 0.5, 0.0719], ["N", 0.6667, 0.8333, 0.0719], ["N", 0.5, 0.0, 0.0719], ["N", 0.6667, 0.3333, 0.0719], ["N", 0.8333, 0.6667, 0.0719], ["N", 0.8333, 0.1667, 0.0719], ["Ga", 0.0, 0.5, 0.1153], ["Ga", 0.1667, 0.8333, 0.1153], ["Ga", 0.0, 0.0, 0.1153], ["Ga", 0.1667, 0.3333, 0.1153], ["Ga", 0.3333, 0.6667, 0.1153], ["Ga", 0.3333, 0.1667, 0.1153], ["Ga", 0.5, 0.5, 0.1153], ["Ga", 0.6667, 0.8333, 0.1153], ["Ga", 0.5, 0.0, 0.1153], ["Ga", 0.6667, 0.3333, 0.1153], ["Ga", 0.8333, 0.6667, 0.1153], ["Ga", 0.8333, 0.1667, 0.1153], ["N", 0.1667, 0.6667, 0.1296], ["N", 0.3333, 1.0, 0.1296], ["N", 0.1667, 0.1667, 0.1296], ["N", 0.3333, 0.5, 0.1296], ["N", 0.5, 0.8333, 0.1296], ["N", 0.5, 0.3333, 0.1296], ["N", 0.6667, 0.6667, 0.1296], ["N", 0.8333, 1.0, 0.1296], ["N", 0.6667, 0.1667, 0.1296], ["N", 0.8333, 0.5, 0.1296], ["N", 0.0, 0.8333, 0.1296], ["N", 1.0, 0.3333, 0.1296], ["Ga", 0.1667, 0.6667, 0.173], ["Ga", 0.3333, 1.0, 0.173], ["Ga", 0.1667, 0.1667, 0.173], ["Ga", 0.3333, 0.5, 0.173], ["Ga", 0.5, 0.8333, 0.173], ["Ga", 0.5, 0.3333, 0.173], ["Ga", 0.6667, 0.6667, 0.173], ["Ga", 0.8333, 1.0, 0.173], ["Ga", 0.6667, 0.1667, 0.173], ["Ga", 0.8333, 0.5, 0.173], ["Ga", 0.0, 0.8333, 0.173], ["Ga", 1.0, 0.3333, 0.173], ["N", 0.0, 0.5, 0.1872], ["N", 0.1667, 0.8333, 0.1872], ["N", 0.0, 0.0, 0.1872], ["N", 0.1667, 0.3333, 0.1872], ["N", 0.3333, 0.6667, 0.1872], ["N", 0.3333, 0.1667, 0.1872], ["N", 0.5, 0.5, 0.1872], ["N", 0.6667, 0.8333, 0.1872], ["N", 0.5, 0.0, 0.1872], ["N", 0.6667, 0.3333, 0.1872], ["N", 0.8333, 0.6667, 0.1872], ["N", 0.8333, 0.1667, 0.1872], ["Ga", 0.0, 0.5, 0.2307], ["Ga", 0.1667, 0.8333, 0.2307], ["Ga", 0.0, 0.0, 0.2307], ["Ga", 0.1667, 0.3333, 0.2307], ["Ga", 0.3333, 0.6667, 0.2307], ["Ga", 0.3333, 0.1667, 0.2307], ["Ga", 0.5, 0.5, 0.2307], ["Ga", 0.6667, 0.8333, 0.2307], ["Ga", 0.5, 0.0, 0.2307], ["Ga", 0.6667, 0.3333, 0.2307], ["Ga", 0.8333, 0.6667, 0.2307], ["Ga", 0.8333, 0.1667, 0.2307], ["N", 0.1667, 0.6667, 0.2449], ["N", 0.3333, 1.0, 0.2449], ["N", 0.1667, 0.1667, 0.2449], ["N", 0.3333, 0.5, 0.2449], ["N", 0.5, 0.8333, 0.2449], ["N", 0.5, 0.3333, 0.2449], ["N", 0.6667, 0.6667, 0.2449], ["N", 0.8333, 1.0, 0.2449], ["N", 0.6667, 0.1667, 0.2449], ["N", 0.8333, 0.5, 0.2449], ["N", 0.0, 0.8333, 0.2449], ["N", 1.0, 0.3333, 0.2449], ["H", 0.3333, 1.0, 0.2676], ["H", 0.1667, 0.1667, 0.2676], ["H", 0.3333, 0.5, 0.2676], ["H", 0.5, 0.8333, 0.2676], ["H", 0.6667, 0.6667, 0.2676], ["H", 0.6667, 0.1667, 0.2676], ["H", 0.8333, 0.5, 0.2676], ["H", 0.0, 0.8333, 0.2676], ["H", 1.0, 0.3333, 0.2676], ["O", 0.0722, 0.2832, 0.7547], ["O", 0.7763, 0.2753, 0.8622], ["O", 0.9631, 0.1579, 0.9119], ["O", 0.2879, 0.1953, 0.6599], ["O", 0.7501, 0.9103, 0.9071], ["O", 0.8419, 0.1518, 0.9601], ["Al", 0.8717, 0.7089, 0.8623], ["O", 0.0478, 0.2824, 0.8637], ["O", 0.4551, 0.1151, 0.8642], ["Al", 0.4975, 0.7303, 0.7594], ["Al", 0.874, 0.088, 0.829], ["O", 0.5832, 0.5967, 0.7077], ["Al", 0.1774, 0.7264, 0.8364], ["O", 0.7849, 0.0469, 0.7549], ["O", 0.2144, 0.038, 0.8039], ["O", 0.3301, 0.8657, 0.8167], ["Al", 0.9155, 0.1878, 0.7331], ["O", 0.2056, 0.1492, 0.9033], ["O", 0.7063, 0.8657, 0.6681], ["O", 0.6624, 0.8405, 0.9593], ["Al", 0.8764, 0.2241, 0.8859], ["O", 0.8426, 0.6705, 0.9593], ["O", 0.503, 0.0955, 0.7121], ["Al", 0.5062, 0.8714, 0.815], ["O", 0.5354, 0.9824, 0.6635], ["O", 0.5285, 0.8398, 0.7227], ["N", 0.4196, 0.3974, 0.9098], ["O", 0.0128, 0.4763, 0.7728], ["O", 0.3518, 0.6447, 0.9601], ["Al", 0.3929, 0.0495, 0.8066], ["O", 0.6238, 0.0769, 0.9012], ["Ta", 0.6027, 0.0481, 0.7437], ["O", 0.2558, 0.2133, 0.8497], ["O", 0.2176, 0.0813, 0.7138], ["O", 0.3256, 0.2548, 0.7616], ["Al", 0.4039, 0.548, 0.7029], ["O", 0.1031, 0.3138, 0.6639], ["Ta", 0.9638, 0.6825, 0.6889], ["O", 0.5324, 0.2493, 0.9148], ["O", 0.9675, 0.0967, 0.7072], ["O", 0.7981, 0.4952, 0.7068], ["Al", 0.0945, 0.1501, 0.8738], ["O", 0.7071, 0.2366, 0.7611], ["Al", 0.6423, 0.1541, 0.6812], ["Al", 0.7263, 0.6415, 0.7873], ["O", 0.4233, 0.0581, 0.7652], ["O", 0.6218, 0.2938, 0.6644], ["O", 0.8537, 0.31, 0.9188], ["Al", 0.4091, 0.7793, 0.8885], ["O", 0.5416, 0.9052, 0.7744], ["Ta", 0.1613, 0.1854, 0.6874], ["N", 0.8957, 0.2271, 0.8065], ["Al", 0.0616, 0.3616, 0.7922], ["O", 0.5025, 0.6905, 0.9035], ["Al", 0.0002, 0.3106, 0.9386], ["Al", 0.5902, 0.3915, 0.8241], ["O", 0.2526, 0.6982, 0.8683], ["Al", 0.611, 0.0964, 0.8611], ["Ta", 0.0213, 0.916, 0.8166], ["Al", 0.5183, 0.6826, 0.9437], ["O", 0.1455, 0.3014, 0.9567], ["O", 0.7182, 0.9214, 0.8169], ["Al", 0.8744, 0.4392, 0.8439], ["O", 0.844, 0.5465, 0.8654], ["Al", 0.2602, 0.2766, 0.9329], ["N", 0.979, 0.0123, 0.8459], ["Ta", 0.6924, 0.8645, 0.8692], ["O", 0.0398, 0.6535, 0.7251], ["Al", 0.7369, 0.2307, 0.8004], ["Ta", 0.9015, 0.4908, 0.745], ["Ta", 0.3959, 0.235, 0.8798], ["Ta", 0.624, 0.4706, 0.689], ["Al", 0.4044, 0.5323, 0.8145], ["O", 0.5361, 0.5382, 0.9593], ["N", 0.0688, 0.5221, 0.8333], ["O", 0.9384, 0.3517, 0.7166], ["N", 0.15, 0.4749, 0.9078], ["Ta", 0.3853, 0.16, 0.7351], ["O", 0.7955, 0.613, 0.6613], ["O", 0.6701, 0.7453, 0.7669], ["O", 0.566, 0.5204, 0.8055], ["O", 0.4958, 0.4646, 0.6603], ["Ta", 0.9877, 0.7944, 0.9356], ["O", 0.4039, 0.6687, 0.6719], ["Al", 0.9685, 0.3531, 0.6782], ["O", 0.5825, 0.0832, 0.8182], ["O", 0.8163, 0.2186, 0.6604], ["O", 0.273, 0.3623, 0.7087], ["O", 0.3714, 0.5648, 0.7424], ["O", 0.535, 0.404, 0.8603], ["O", 0.5132, 0.3297, 0.7172], ["O", 0.046, 0.4761, 0.9619], ["O", 0.4409, 0.6917, 0.7995], ["O", 0.6845, 0.6857, 0.8659], ["O", 0.8054, 0.5655, 0.7656], ["O", 0.66, 0.3537, 0.9603], ["Ta", 0.6546, 0.1937, 0.9329], ["O", 0.7272, 0.1091, 0.7095], ["Al", 0.5249, 0.3776, 0.9414], ["O", 0.4507, 0.2371, 0.8104], ["Al", 0.2845, 0.2312, 0.8061], ["N", 0.3641, 0.5256, 0.8542], ["O", 0.9987, 0.5142, 0.6642], ["O", 0.9432, 0.946, 0.7822], ["O", 0.5457, 0.0574, 0.9606], ["O", 0.0383, 0.6623, 0.9219], ["Al", 0.8743, 0.9334, 0.6871], ["Al", 0.7738, 0.9197, 0.7793], ["Al", 0.5425, 0.8431, 0.6839], ["O", 0.153, 0.8702, 0.9599], ["O", 0.7412, 0.3847, 0.8146], ["O", 0.0115, 0.0188, 0.6608], ["O", 0.0693, 0.8012, 0.8426], ["O", 0.8435, 0.73, 0.8178], ["N", 0.5304, 0.8775, 0.8586], ["N", 0.2479, 0.3813, 0.7976], ["Al", 0.8334, 0.9994, 0.94], ["O", 0.1117, 0.7981, 0.6639], ["O", 0.3335, 0.7965, 0.9205], ["Ta", 0.1799, 0.4877, 0.8637], ["O", 0.9597, 0.9607, 0.9563], ["Al", 0.2587, 0.3753, 0.7542], ["Ta", 0.1805, 0.6238, 0.9326], ["Al", 0.5006, 0.5403, 0.8807], ["O", 0.9107, 0.8086, 0.7023], ["O", 0.9364, 0.8115, 0.8965], ["O", 0.7881, 0.0703, 0.8627], ["O", 0.3612, 0.2462, 0.9601]]}, "definitions": "The barrier for holes is the channel's valence edge less the insulator's, and that for electrons is the insulator's conduction edge less the channel's. By our own rule, the glass's valence edge passes over one filled level for every 20 anions, which in oxides usually puts it 0.2 to 0.7 eV under the highest, and with nitrogen can put it further. Its conduction edge passes over up to as many empty levels that are spread over fewer than ten atoms.", "run_times": ["r²SCAN and HSE06 on the channel's crystal (4 atoms): 11 s on 16 vCPUs (Intel Xeon).", "melt, quench and vibrations of the glass with PET-MAD, 6 runs (117 atoms): 2,170 to 2,951 s each on 4 vCPUs (AMD EPYC).", "r²SCAN relaxation of the glass in the DFT code, 6 runs (117 atoms): 241 to 539 s each on 16 vCPUs (AMD EPYC, Intel Xeon).", "levels of the glass in the DFT code, once with HSE06 and twice with dielectric-dependent PBE0, 6 runs (117 atoms): 189 to 455 s each on 16 vCPUs (AMD EPYC).", "melt and quench of the insulator on the channel with PET-MAD, 10 runs (296 atoms): 775 to 1,943 s each on 16 vCPUs (AMD EPYC, Intel Xeon).", "r²SCAN relaxation of the stack in the DFT code, 10 runs (386 atoms): 310 to 658 s each on 16 vCPUs (AMD EPYC, Intel Xeon)."]}